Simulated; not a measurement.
{"formula": "In2Te3", "space_group": "I4_1md", "property": "point defect", "of": {"defect": "Te on In's site"}, "method": {"name": "r²SCAN+rVV10 supercell at one k-point, searched from several starting structures in PBEsol, corrected for its size, and set against HSE06's band edges", "program": "VASP 6.6.1, with our DFT code for the band edges and the permittivity, and pydefect 0.10.1 for the correction"}, "notes": ["Charges from +3 to −3 were calculated, in a supercell of 50 atoms whose images lie 12.4 Å apart. There, at one mean-value k-point, away from Γ, VASP relaxed 26 defect structures with PBEsol, and then, with r²SCAN+rVV10, the best at each charge that the defect held. A relaxation stops, often at its first step in the second functional, once it is predicted to gain under 4 meV more in the first or 8 meV in the second, and that gain is counted. One that runs out of steps may have up to 50 meV left. The size correction (after Kumagai and Oba) uses a static permittivity of 8.1 to 9.8 by axis.", "Only the nearest neighbours are listed, so longer bonds may be left out.", "The remaining notes are on the crystal's structure and ground state.", "The gap in r²SCAN+rVV10 is typically 20 to 30% too narrow, by our tests.", "With spin–orbit coupling a gap in r²SCAN+rVV10 is usually too narrow, so it needn't be nearer the real one than the gap without."], "caution": "Some of these results are doubtful; see the notes after them.", "structure": {"cell": {"a": 8.071, "c": 12.424}, "sites": [["In", "8b", 0, 0.2342, 0], ["Te", "4a", 0, 0, 0.6119], ["Te", "8b", 0, 0.2385, 0.2251]], "relaxed_in": "r²SCAN+rVV10", "starting_structure": "a calculated one from the Alexandria database"}, "values": {"stable_charges": null, "transition_levels": null, "formation_energy_with_fermi_level_at_valence_band_top_eV": null, "formation_energy_with_fermi_level_in_mid_gap_eV": null}, "ground_state": {"method": "r²SCAN+rVV10", "program": "our DFT code", "energy_above_hull_meV_per_atom": 39, "magnetic_order": "none"}, "notes_on_the_results": {"notes": ["The band edges are HSE06's, by our DFT code, 1.9 eV apart. Aligned by the mean electrostatic potential, HSE06's valence-band top lies 0.21 eV below r²SCAN+rVV10's, and its conduction-band bottom 0.22 eV above r²SCAN+rVV10's, whose gap is 1.48 eV with the supercell's settings. These values leave out spin–orbit coupling, which narrows the ground state's gap by 0.21 eV. Unless it is said below, a deep level stays put while those edges move, so its depth changes by that edge's shift.", "The defect's levels aren't settled, since at a charge of −3 the whole cell rearranged. Started from the same rearrangement, the perfect supercell gains nothing that matters in PBEsol, so the rearrangement is the defect's own, and reaches too far for this cell.", "The study goes on without counting those runs of the defect, so none of the numbers below is settled. As the Fermi level rises through the gap, the defect's charge goes from +1 to 0, then −1, then −2, then −3. (+1/0) isn't settled: it comes out 0.28 eV above the valence-band top and 1.63 eV below the conduction-band bottom, but would move towards the trapped hole's level by as much as that one is too deep. The crossing (+1/−1) doesn't depend on that, and lies 0.51 eV above the valence-band top. (0/−1) lies 0.73 eV above the valence-band top and 1.19 eV below the conduction-band bottom: its hole traps itself on a pair of Te that were 4.23 Å apart. That comes from the closed shell's own orbital, counted from the band edge, which avoids the self-interaction that spreads such a carrier. This level moves with that edge, so HSE06's shift is no part of its depth. (−1/−2) lies 1.56 eV above the valence-band top and 0.36 eV below the conduction-band bottom. (−2/−3) lies 1.78 eV above the valence-band top and 0.14 eV below the conduction-band bottom.", "At a charge of +1, it has 5 Te at 2.89 to 3.39 Å, where In had 4 Te at 2.75 to 2.85 Å, and lies 0.6 Å off the site, and one Te atom has moved 1.4 Å towards the defect's site. At a charge of −1, it has 3 Te at 2.82 to 3.33 Å and 1 In at 3.37 Å, where In had 4 Te at 2.75 to 2.85 Å (of which 1 Te is now 4.23 Å away), and lies 1.3 Å off the site, and 2 Te atoms have moved 0.8 to 0.9 Å off their sites. At a charge of −2, with one unpaired electron and 81% of the atoms' spin on two Te, it has 2 Te at 2.82 to 3.38 Å and 1 In at 3.06 Å, where In had 4 Te at 2.75 to 2.85 Å (of which 2 Te are now 3.45 to 4.17 Å away), and lies 1.4 Å off the site, and one Te atom has moved 1.0 Å away from the defect's site. At a charge of −3, it has 1 Te at 2.81 Å and 1 In at 2.84 Å, where In had 4 Te at 2.75 to 2.85 Å (of which 3 Te are now 3.65 to 4.30 Å away), and lies 1.4 Å off the site, and one Te atom has moved 1.2 Å away from the defect's site. At a charge of 0 the defect has the trapped hole. It is shared by two Te, which close from 4.23 to 3.49 Å and hold 43% and 30% of its orbital.", "Formation energy, not settled: 1.01 eV with the Fermi level in mid-gap (0.95 eV at the valence-band top and −0.45 eV at the conduction-band bottom), under the conditions of growth that favour the defect most, with chemical potentials, counted from the elements at 0 K, of −0.05 eV for Te and −0.96 eV for In, in equilibrium with solid In₇Te₁₀ from the Materials Project and solid In₂Te₅ (structure by analogy). Where the energy is below zero, the defect would form until it had moved the Fermi level. These energies put the crystal 33 meV per atom above its competing phases of other formulas, so it is taken as level with them, which narrows the chemical potentials' range or fixes them.", "At a charge of 0 the defect can capture an electron from the conduction-band bottom, which frees 1.19 eV. Its luminescence isn't settled, since its levels aren't, so these numbers are only for information. The atoms then move, by 10.5 amu^½ Å in mass-weighted distance, and give 0.45 eV to phonons, so the emission peaks at 0.73 eV. Of that relaxation, 0.08 eV is the correction for the cell's size, mostly for the ions' polarisation beyond it. The motion and its forces are only those within the cell. By the forces that set off that motion, the phonons' mean energy is 11 meV, and so the Huang–Rhys factor is 40. That makes the band 0.17 eV wide at half its height in the cold, and 0.36 eV at 300 K. The two states' parabolas cross 0.30 eV up, which is the classical barrier to capture without light. Any error in HSE06's gap passes into these energies.", "At a charge of −3 at least one starting structure didn't settle, or rearranged the whole cell, and is left out. That near the conduction-band bottom, and at so high a charge, (−2/−3) may not lie in the gap at all, given the error of the correction for the cell's size.", "These further numbers aren't settled. Another state at a charge of −3 isn't counted, since the whole cell rearranged. If it is counted, then by r²SCAN+rVV10's own states, at +2, +1, 0, −1, −2 and −3, without the trapped one, (−1/−3) lies 0.59 eV below the conduction-band bottom.", "The remaining notes are on the crystal's structure and ground state.", "The crystal lies 39 meV per atom above another structure of this formula, one from our own calculations in space group Cc."], "on_the_method": {"known_error": "This sort of defect wasn't checked systematically, but donors' levels deeper than 0.1 eV were 0.4 eV from measured ones on average, and anion vacancies' 0.6 eV; formation energies were 0.5 eV off for Schottky and Frenkel pairs, nearly all in halides, and a like calculation of neutral oxygen vacancies was 0.8 eV off."}}, "run_times": {"this_property": ["Our DFT code, r²SCAN single point, 2 runs (10 atoms): 11 s (3×3×3 k-mesh) and 19 s (5×5×5 k-mesh) on 4 vCPUs (AMD EPYC).", "Our DFT code, r²SCAN single point with band energies, 2 runs (10 atoms, 3×3×3 k-mesh): 14 s (bands at 8 k-points) and 30 s (bands at 37 k-points) on 4 vCPUs (AMD EPYC).", "Our DFT code, HSE06 single point with band energies (10 atoms, 3×3×3 k-mesh, bands at 1 k-point): 50 s on 16 vCPUs (AMD EPYC).", "Our DFT code, r²SCAN single point with band energies (10 atoms, 75 k-points, bands at 4 k-points): 13 s on 4 vCPUs (AMD EPYC).", "Our DFT code, r²SCAN DFPT Γ-point phonons, permittivity and Born charges with their ground state (10 atoms, 75 k-points, further k-points of its own for the field's response): 72 s on 16 vCPUs (AMD EPYC).", "pydefect, finite-size charge corrections, 35 runs: 2 to 3 s each on 4 vCPUs, summing to 87 s.", "Its runs, timed or not, include those on the perfect crystal, and any on an element, but not those behind its hull of competing phases."]}}